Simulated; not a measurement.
{"formula": "FrBrF2", "space_group": "R-3m", "property": "refractive index and optical absorption", "method": {"name": "r²SCAN by independent particles, moved to HSE06's gap, without excitons, local fields, phonons or spin–orbit coupling", "program": "dft", "known_error": "In our tests on 54 crystals with direct gaps over 1.2 eV, it missed the refractive index measured below the gap by 3% on average, while Abbe numbers were about a quarter too high, and absorption near the edge was often only half the measured."}, "notes": ["Local fields, which are strong in a molecule or a molecular ion, would lower the index most along its bonds, and can halve the birefringence.", "The onsets rest on HSE06's gap, which is too narrow in such halides, and leave out excitons, which lower a real edge and so take back part of that error. In our tests on five, that gap lay from 1.5 eV under the measured edge of absorption to 0.3 above it.", "Coordinates of k are in the reciprocal axes of the conventional cell.", "The remaining notes are on the crystal's structure and ground state.", "Nearly all the compounds of Fr from which the hull is built are copies of like elements' compounds, so a missing competing phase is likelier than usual.", "The gap of a halide in r²SCAN is typically 25 to 35% too narrow, by our tests.", "With spin–orbit coupling a gap in r²SCAN is usually too narrow, so it needn't be nearer the real one than the gap without."], "caution": "Some of these results are doubtful; see the notes after them.", "structure": {"cell": {"a": 5.112, "c": 17.425}, "sites": [["Fr", "3a", 0, 0, 0], ["Br", "3b", 0, 0, 0.5], ["F", "6c", 0, 0, 0.3868]], "relaxed_in": "r²SCAN", "starting_structure": "a guess, made by putting other elements into another crystal's structure, with its cell estimated from like compounds, by learned potentials and a fit to DFT's volumes"}, "values": {"refractive_index_at_long_wavelengths": 1.53, "electronic_permittivity": 2.34, "refractive_index_at_589_nm": 1.55, "refractive_index_at_589_nm_by_polarisation": {"across c": 1.45, "along c": 1.73}, "birefringence_at_long_wavelengths": 0.258, "birefringence_at_589_nm": 0.279, "abbe_number": 43, "onset_of_direct_absorption_at_1_per_μm_eV": 6.77, "onset_above_band_gap_eV": 1.9, "onset_of_direct_absorption_at_10_per_μm_eV": 7.04, "direct_absorption_at_589_nm_per_μm": 0, "efficiency_of_an_ideal_solar_cell_0.5_μm_thick_by_direct_absorption_percent": 0.0}, "ground_state": {"method": "r²SCAN", "program": "dft", "energy_above_hull_meV_per_atom": 0, "magnetic_order": "none"}, "notes_on_the_results": {"notes": ["Every transition is moved up by 1.17 eV, which makes the least direct gap 4.96 eV, as in HSE06. The band gap in HSE06 is 4.86 eV, and without phonons nothing is absorbed between the two.", "The transition across r²SCAN's least direct gap, at the zone-boundary point k = (0, 0, 1.5), is forbidden or nearly so: its Kane energy 2|p|²/m is under 0.01 eV. The first transition at that point whose mean Kane energy is 1 eV or more lies 1.97 eV higher.", "Direct absorption that is under 1 per μm, but can still matter in a thick piece, begins at the least direct gap of 4.96 eV.", "Some polarisation reaches 1 per μm at 6.60 eV, and at 6.97 eV all of them do, a spread of 0.37 eV. By axis, it is first reached at 6.60 eV across c and 6.97 eV along c.", "Up to 12 eV, the mean ε₂, smoothed by 0.1 eV, has peaks of 11 at 7.5 eV, 0.78 at 9.5 eV and 1.1 at 10.2 eV.", "Spin–orbit coupling, which is left out, narrows the least direct gap by 0.15 eV, and may move the onsets by as much."]}, "run_times": {"this_property": ["HSE06 single point with band energies (4 atoms, 50 k-points, bands at 2 k-points): 9 s on 16 vCPUs (Intel Xeon).", "r²SCAN single point with independent-particle optics, 2 runs (4 atoms, 196 k-points): 7 s (1 k-point for the optics, 12 empty bands) and 69 s (24 empty bands, k·p interpolation between the k-points) on 4 vCPUs (Intel Xeon).", "Together these used 7.5 vCPU-minutes."]}}